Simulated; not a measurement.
{"formula": "RbLi2(IO3)3", "space_group": "P2_1/c", "property": "electric field gradients and quadrupole couplings", "method": {"name": "r²SCAN", "program": "dft", "known_error": "In our tests on 74 crystals, 83 quadrupole couplings of various elements lay typically 10% from the measured ones, and within 25% four times in five, though small ones can be far off."}, "notes": ["The gradients are for atoms at rest. Vzz is the tensor's principal value of largest size. A coupling is the size of eQVzz/h, for the isotope's tabulated quadrupole moment Q (Stone, IAEA, INDC(NDS)-0833, 2021). A site's number counts its element's sites in the structure's order.", "Spin–orbit coupling is left out, which can move the gradients at and beside I. In our tests it moved some heavy elements' by next to nothing, and Bi's in Bi₂Se₃ by over half.", "The remaining notes are on the crystal's structure and ground state.", "The gap in r²SCAN is typically 20 to 30% too narrow, by our tests."], "structure": {"cell": {"a": 8.342, "b": 11.11, "c": 11.289, "beta": 111.61}, "sites": [["Rb", "4e", 0.2099, 0.0433, 0.1604], ["Li", "4e", 0.1281, 0.2156, 0.8614], ["Li", "4e", 0.4843, 0.7113, 0.6501], ["I", "4e", 0.0887, 0.68, 0.9531], ["I", "4e", 0.2764, 0.5558, 0.3235], ["I", "4e", 0.4144, 0.1307, 0.5642], ["O", "4e", 0.0311, 0.7374, 0.3034], ["O", "4e", 0.0979, 0.2243, 0.5111], ["O", "4e", 0.1535, 0.5398, 0.1544], ["O", "4e", 0.1515, 0.0431, 0.8835], ["O", "4e", 0.2418, 0.7129, 0.5525], ["O", "4e", 0.3599, 0.2062, 0.4115], ["O", "4e", 0.3681, 0.58, 0.9123], ["O", "4e", 0.4563, 0.0413, 0.833], ["O", "4e", 0.4702, 0.2423, 0.1727]], "relaxed_in": "r²SCAN", "starting_structure": "a measured one from the Crystallography Open Database"}, "values": {"sites": {"Rb": {"Vzz_1e21_V_per_m2": 1.67, "asymmetry": 0.6, "isotope": "87Rb", "quadrupole_coupling_size_MHz": 5.39, "highest_NQR_line_MHz": 2.85}, "Li1": {"Vzz_1e21_V_per_m2": 0.075, "asymmetry": 0.65, "isotope": "7Li", "quadrupole_coupling_size_MHz": 0.072, "highest_NQR_line_MHz": 0.039}, "Li2": {"Vzz_1e21_V_per_m2": 0.059, "asymmetry": 0.48, "isotope": "7Li", "quadrupole_coupling_size_MHz": 0.057, "highest_NQR_line_MHz": 0.029}, "I1": {"Vzz_1e21_V_per_m2": -54.5, "asymmetry": 0.07, "Vzz_axis": "at 56° to its shortest bond (to O)", "isotope": "127I", "quadrupole_coupling_size_MHz": 906, "highest_NQR_line_MHz": 272}, "I2": {"Vzz_1e21_V_per_m2": -54.5, "asymmetry": 0.11, "Vzz_axis": "at 58° to its shortest bond (to O)", "isotope": "127I", "quadrupole_coupling_size_MHz": 907, "highest_NQR_line_MHz": 272}, "I3": {"Vzz_1e21_V_per_m2": -55.2, "asymmetry": 0.04, "Vzz_axis": "at 61° to its shortest bond (to O)", "isotope": "127I", "quadrupole_coupling_size_MHz": 919, "highest_NQR_line_MHz": 276}, "O1": {"Vzz_1e21_V_per_m2": 13.2, "asymmetry": 0.2, "isotope": "17O", "quadrupole_coupling_size_MHz": 8.19, "highest_NQR_line_MHz": 2.44}, "O2": {"Vzz_1e21_V_per_m2": 13.9, "asymmetry": 0.18, "isotope": "17O", "quadrupole_coupling_size_MHz": 8.6, "highest_NQR_line_MHz": 2.56}, "O3": {"Vzz_1e21_V_per_m2": 14.5, "asymmetry": 0.18, "isotope": "17O", "quadrupole_coupling_size_MHz": 8.96, "highest_NQR_line_MHz": 2.67}, "O4": {"Vzz_1e21_V_per_m2": 13.9, "asymmetry": 0.1, "isotope": "17O", "quadrupole_coupling_size_MHz": 8.6, "highest_NQR_line_MHz": 2.57}, "O5": {"Vzz_1e21_V_per_m2": 14.9, "asymmetry": 0.05, "isotope": "17O", "quadrupole_coupling_size_MHz": 9.21, "highest_NQR_line_MHz": 2.76}, "O6": {"Vzz_1e21_V_per_m2": 14.6, "asymmetry": 0.01, "isotope": "17O", "quadrupole_coupling_size_MHz": 9.02, "highest_NQR_line_MHz": 2.7}, "O7": {"Vzz_1e21_V_per_m2": 14.0, "asymmetry": 0.05, "isotope": "17O", "quadrupole_coupling_size_MHz": 8.65, "highest_NQR_line_MHz": 2.59}, "O8": {"Vzz_1e21_V_per_m2": 13.2, "asymmetry": 0.21, "isotope": "17O", "quadrupole_coupling_size_MHz": 8.18, "highest_NQR_line_MHz": 2.43}, "O9": {"Vzz_1e21_V_per_m2": 14.7, "asymmetry": 0.09, "isotope": "17O", "quadrupole_coupling_size_MHz": 9.1, "highest_NQR_line_MHz": 2.73}}}, "ground_state": {"method": "r²SCAN", "program": "dft", "energy_above_hull_meV_per_atom": 0, "magnetic_order": "none"}, "notes_on_the_results": {"notes": ["By Löwdin's projections, I1's p orbital along the axis of Vzz holds 1.17 electrons, and the two across it 0.84 each on average; I2's p orbital along the axis of Vzz holds 1.18 electrons, and the two across it 0.84 each on average; I3's p orbital along the axis of Vzz holds 1.19 electrons, and the two across it 0.84 each on average. These counts move charge from anions to cations, so they compare only between sites with like neighbours, and to about 0.03 electron. In our tests such counts followed large changes of a gradient, but not always those of about 10%."]}, "run_times": {"this_property": ["r²SCAN single point with electric field gradients (60 atoms, 48 k-points): 33 s on 16 vCPUs (AMD EPYC).", "r²SCAN single point (60 atoms, 48 k-points): 1.8 min on 16 vCPUs (Intel Xeon).", "Together these used 37 vCPU-minutes."]}}